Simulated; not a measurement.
{"formula": "ZnAlAsSe", "space_group": "R3m", "property": "point defect", "of": {"defect": "Zn vacancy"}, "method": {"name": "DD-RSH-CAM supercell at one k-point, with the atoms held where r²SCAN left them after a search in PBEsol, and corrected for its size", "program": "VASP 6.6.1, with our DFT code for the band gap and the permittivities, and pydefect 0.10.1 for the correction", "known_error": "This sort of defect wasn't checked systematically, but donors' levels deeper than 0.1 eV were 0.4 eV from measured ones on average, and anion vacancies' 0.2 eV."}, "notes": ["VASP then ran DD-RSH-CAM on four of the defect's structures and on the perfect cell, with the atoms held. Those are the states that were stable in r²SCAN or might become so, and the hybrid hasn't tested any other charge. The valence-band top is the perfect cell's highest level, moved by r²SCAN's step from its k-point to the true top, and the gap of 2.8 eV is DD-RSH-CAM's by our DFT code. DD-RSH-CAM's share of exact exchange falls from 100% at short range to 14% at long range, which is the inverse of the crystal's electronic permittivity, and is half way between at 0.4 Å.", "At a charge of 0 or above, the vacancy's holes can bond the anions around it in many ways. So further starting structures brought those anions together, or moved one towards the empty site. The most promising new structures, if any, were also relaxed in r²SCAN, and count where it finds them clearly lower. A still lower one isn't ruled out.", "The remaining notes are on the crystal's structure and ground state.", "The gap in r²SCAN is typically 20 to 30% too narrow, by our tests."], "caution": "Some of these results are doubtful; see the notes after them.", "structure": {"cell": {"a": 4.011, "c": 19.629}, "sites": [["Zn", "3a", 0, 0, 0], ["Al", "3a", 0, 0, 0.496], ["As", "3a", 0, 0, 0.1234], ["Se", "3a", 0, 0, 0.6205]], "relaxed_in": "r²SCAN", "starting_structure": "a calculated one, made by putting other elements into a structure from the Materials Project or the Crystallography Open Database and relaxing it with the learned potential PET-OMat"}, "values": {"host_band_gap_eV": 2.84, "stable_charges": [0, -1, -2], "further_charges_may_be_stable": true, "transition_levels": [{"charges": "0/-1", "above_valence_band_eV": null, "below_conduction_band_eV": null}, {"charges": "-1/-2", "above_valence_band_eV": 1.33, "below_conduction_band_eV": 1.51}]}, "ground_state": {"method": "r²SCAN", "program": "our DFT code", "energy_above_hull_meV_per_atom": 1, "magnetic_order": "none"}, "notes_on_the_results": {"notes": ["Charges from +4 to −2 were calculated, in a supercell of 48 atoms whose images lie 10.6 Å apart. There, at one mean-value k-point, away from Γ, VASP relaxed 19 defect structures with PBEsol, and then, with r²SCAN, the best at each charge that the defect held. A relaxation stops, often at its first step in the second functional, once it is predicted to gain under 4 meV more in the first or 8 meV in the second, and that gain is counted. One that runs out of steps may have up to 50 meV left. The size correction (after Kumagai and Oba) uses a static permittivity of 10.0.", "As the Fermi level rises through the gap, the defect's charge goes from 0 to −1, then −2. (0/−1) isn't settled: at a charge of 0, a further hole may well be held like the one before it, but this method can't show by how much. (−1/−2) lies 1.33 eV above the valence-band top and 1.51 eV below the conduction-band bottom. It isn't known whether the defect can turn positive.", "Counting from the valence-band top, the study from r²SCAN's energies, in HSE06's gap of 2.4 eV, has (0/−1) not settled; (−1/−2) at 1.30 eV. That puts (−1/−2) 1.12 eV below HSE06's conduction-band bottom. That study's energy at a charge of −1 isn't plain r²SCAN's, whose self-interaction tends to spread a carrier. The trapped hole's energy is taken from its orbital, as calculated in the same structure without that carrier.", "At a charge of −2, its nearest As (at first 2.42 Å away) moves about 0.15 Å inwards, and its 3 nearest Se (at first 2.49 Å away) move about 0.05 Å inwards. At a charge of −1, with one unpaired electron and 71% of the atoms' spin on one As, its nearest As (at first 2.42 Å away) moves about 0.15 Å outwards, and its 3 nearest Se (at first 2.49 Å away) move about 0.15 Å inwards.", "With self-interaction taken out, the study in r²SCAN traps a hole 1.30 eV from the valence-band top, at a charge of −1. Methods can differ by half an eV or more on such a carrier, even on one structure.", "The study in r²SCAN has these doubts, which the hybrid hasn't tested. With the Fermi level at the valence-band top, Al on Zn's site and a distant vacancy of Al together cost 1.4 eV less, so there this vacancy may turn into such a pair."]}, "run_times": {"this_property": ["Our DFT code, r²SCAN DFPT permittivity and Born charges with their ground state (4 atoms, 196 k-points, further k-points of its own for the field's response): 26 s on 4 vCPUs (Intel Xeon 6975P-C).", "Our DFT code, RPA@r²SCAN dielectric matrix at one q-point with its ground state (4 atoms, 4 k-points, 818 empty bands, 150 eV screening cutoff): 7 s on 4 vCPUs (AMD EPYC).", "Our DFT code, DD-RSH-CAM single point (4 atoms, 108 k-points): 12 s on 16 vCPUs (AMD EPYC).", "Our DFT code, r²SCAN single point (4 atoms, 108 k-points): 3 s on 4 vCPUs (AMD EPYC 9R45).", "Our DFT code, HSE06 single point (4 atoms, 108 k-points): 9 s on 16 vCPUs (AMD EPYC).", "Our DFT code, r²SCAN single point with band energies (4 atoms, 196 k-points, bands at 4 k-points): 8 s on 4 vCPUs (AMD EPYC).", "Our DFT code, r²SCAN DFPT Γ-point phonons, permittivity and Born charges with their ground state (4 atoms, 196 k-points, further k-points of its own for the field's response): 57 s on 4 vCPUs (Intel Xeon 6975P-C).", "pydefect, finite-size charge corrections, 28 runs: 2 to 3 s each on 4 vCPUs (AMD EPYC), summing to 66 s.", "Its runs, timed or not, include those on the perfect crystal, and the semilocal search for the defect's structures."]}}